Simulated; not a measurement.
{"formula": "Ba6RhAgAu", "space_group": "P-31c", "property": "Bader charges", "method": {"name": "r²SCAN, with Bader's analysis of the density", "program": "our DFT code", "known_error": "In our tests on over 100 crystals, our DFT code's and VASP's mean charges of an element differed by 0.01 e in the median, and by about 0.3 e at most, in perchlorates, where our DFT code's match a calculation with all the electrons."}, "notes": ["A Bader charge is not an oxidation state: in a salt it's usually smaller, and in an alloy it also counts how the atoms share the space.", "Our own script averages the atoms' charges, and gives any maximum of the density on a bond between two like atoms of a non-metal or metalloid to those atoms.", "Electrons between the atoms, as in an electride, count as an atom's unless the density has a maximum there.", "The values leave out spin–orbit coupling."], "structure": {"cell": {"a": 8.016, "c": 15.219}, "sites": [["Ba", "12i", 0.0198, 0.3542, 0.1335], ["Rh", "2c", "1/3", "2/3", 0.25], ["Ag", "2b", 0, 0, 0], ["Au", "2d", "2/3", "1/3", 0.25]], "relaxed_in": "r²SCAN", "starting_structure": "a calculated one from the Alexandria database"}, "values": {"mean_charges_e": {"Ba": 0.86, "Rh": -1.99, "Ag": -1.54, "Au": -1.6}, "mean_basin_volumes_Å3": {"Ba": 45.1, "Rh": 45.7, "Ag": 57.3, "Au": 49.9}}, "ground_state": {"method": "r²SCAN", "program": "our DFT code", "energy_above_hull_meV_per_atom": 17, "magnetic_order": "none"}, "run_times": {"this_property": ["Our DFT code, r²SCAN single point with Bader charges (18 atoms, 144 k-points): 29 s on 16 vCPUs (AMD EPYC)."]}}